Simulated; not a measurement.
{"formula": "Mg2IrPt", "space_group": "P4/mmm", "property": "relaxed structure and formation energy", "method": {"name": "r²SCAN", "program": "our DFT code", "known_error": "On alloys and other crystals with few anions or none in our tests, it missed measured formation enthalpies by 0.05 eV per atom and volumes by 1.5% on average. Its competing phases and elements may have used any of our builds. Put on one zero, their energies agreed within 0.13 meV per atom in nine of ten, but about one magnetic run in fifty ended in another state."}, "notes": ["A learned potential took the relaxation's first steps, and DFT finished it. No distortion of lower symmetry was looked for, except any that an order of spins or orbitals brings, so the crystal may be unstable against one.", "The values with spin–orbit coupling rest on a further run, with no atom moved. All the others leave it out. In our tests on six compounds, our DFT code and VASP differed by 0.01 eV per atom on average in the coupling's effect on the formation energy.", "The hull is built from a list of measured and predicted phases of these elements, in the same method. Most of those were relaxed by a learned potential and then loosely by DFT, which in a few left the potential's cell as it was.", "In our tests the cohesive energies of 22 transition metals missed by 0.4 eV per atom on average, and a compound carries its elements' errors in proportion.", "The states at the Fermi level are averaged over about 0.1 eV.", "The formation energy is relative to hcp Mg, fcc Ir and fcc Pt."], "values": {"formation_energy_eV_per_atom": -0.626, "energy_above_hull_meV_per_atom": 31, "cohesive_energy_eV_per_atom": 4.68, "band_gap_eV": 0.0, "states_at_fermi_level_per_eV_per_atom": 0.28, "unenhanced_sommerfeld_coefficient_mJ_per_K2_per_mol_of_atoms": 0.66, "density_g_per_cm3": 12.05, "volume_Å3_per_atom": 15.02, "magnetic_order": "none", "formation_energy_with_spin_orbit_eV_per_atom": -0.593, "band_gap_with_spin_orbit_eV": 0.0, "states_at_fermi_level_with_spin_orbit_per_eV_per_atom": 0.28, "dimensions_of_bonding": 3, "is_polar": false, "nearest_neighbours_Å": {"Mg–Ir": 2.69, "Mg–Pt": 2.69}, "neighbours": {"Mg": "4 Ir at 2.69 Å, 4 Pt at 2.69 Å and 4 Mg at 3.05 Å", "Ir": "8 Mg at 2.69 Å and 4 Pt at 3.05 Å", "Pt": "8 Mg at 2.69 Å and 4 Ir at 3.05 Å"}, "shortest_distances_of_other_pairs_Å": {"Ir–Ir": 3.23, "Pt–Pt": 3.23}, "lowest_mixture_of_other_formulas": [{"formula": "MgIr", "space_group": "Cmce", "share_of_atoms": 0.5, "formation_energy_eV_per_atom": -0.401, "structure_is_from": "the Materials Project"}, {"formula": "MgPt", "space_group": "P4/mmm", "share_of_atoms": 0.5, "formation_energy_eV_per_atom": -0.912, "structure_is_by_analogy": true}], "energy_above_that_mixture_meV_per_atom": 31}, "structure": {"cell": {"a": 4.312, "c": 3.231}, "sites": [["Mg", "2e", 0, 0.5, 0.5], ["Ir", "1a", 0, 0, 0], ["Pt", "1c", 0.5, 0.5, 0]], "relaxed_in": "r²SCAN", "before_relaxation": {"source": "a calculated one from the Alexandria database", "space_group": "P4/mmm", "cell": {"a": 4.38, "c": 3.217}, "sites": [["Mg", "2e", 0, 0.5, 0.5], ["Ir", "1a", 0, 0, 0], ["Pt", "1c", 0.5, 0.5, 0]]}}, "notes_on_the_results": {"notes": ["Another structure of this formula, one from the Materials Project in space group Fm-3m, lies 2 meV per atom above the crystal, which counts as a tie, and has nearly the same volume.", "No lower state came from starting with parallel spins."]}, "run_times": {"relaxation_and_ground_state": ["The learned potential PET-MAD, first guess at the structure, which DFT may not use (4 atoms): 11 s on 4 vCPUs (AMD EPYC).", "Our DFT code, r²SCAN single point, 4 runs (4 atoms): from 4 s (504 k-points, light settings) to 7 s (504 k-points, spin-polarised, light settings) on 4 vCPUs (AMD EPYC), summing to 22 s.", "Our DFT code, r²SCAN relaxation (4 atoms, 576 k-points, 4 steps): 8 s on 4 vCPUs (AMD EPYC).", "Our DFT code, r²SCAN relaxation (4 atoms, 3,388 k-points, 6 steps): 8 s on 16 vCPUs (AMD EPYC).", "Our DFT code, r²SCAN single point with band energies (4 atoms, 768 k-points, bands at 326 k-points): 10 s on 4 vCPUs (AMD EPYC).", "Our DFT code, r²SCAN single point with density of states (4 atoms, 2,662 k-points): 16 s on 4 vCPUs (AMD EPYC).", "Our DFT code, r²SCAN+SOC single point with density of states (4 atoms, 2,662 k-points): 15 s on 16 vCPUs (AMD EPYC).", "Together these used 11 vCPU-minutes."]}}